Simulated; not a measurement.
{"formula": "Na3SmSc2Te6", "space_group": "C2/m", "property": "refractive index and optical absorption", "method": {"name": "r²SCAN+rVV10 by independent particles, moved to HSE06's gap, without excitons, local fields, phonons or spin–orbit coupling", "program": "our DFT code", "known_error": "We have no test with 4f electrons held in the core, and in our tests on 54 other crystals with direct gaps over 1.2 eV, it missed the refractive index measured below the gap by 3% on average."}, "notes": ["If p, d or f levels of Te form a band edge, spin–orbit coupling mixes them, which can shrink the spread between polarisations. The 4f electrons of Sm are held in the core, so every transition from or to them is missing, and the real crystal can absorb light below these onsets.", "The onsets share the error of HSE06's gap. In our tests on six semiconductors with 4f electrons in the core, HSE06's gap was narrower than the measured one, mostly an edge of absorption, by 0.35 eV on average and by up to 0.6.", "The remaining notes are on the crystal's structure and ground state.", "Sm is calculated as trivalent, with its 4f electrons held in the core, so their moment and levels are left out. Its PAW file is pslibrary's, regenerated with an added f projector that was set by agreement with VASP.", "Sm's empty 4f level may really lie below the conduction band, and narrow the gap.", "Without spin–orbit coupling, a narrow gap in r²SCAN+rVV10 of a compound of Sb, Te, Hg or Tl can be too wide as well as too narrow.", "With spin–orbit coupling a gap in r²SCAN+rVV10 is usually too narrow, so it needn't be nearer the real one than the gap without.", "The ground state's values with spin–orbit coupling are our DFT code's without it, plus the changes that VASP finds in r²SCAN, since our DFT code can't add it with our PAW files that hold 4f electrons in the core."], "caution": "Some of these results are doubtful; see the notes after them.", "values": {"refractive_index_at_long_wavelengths": 2.72, "electronic_permittivity": 7.41, "refractive_index_at_589_nm": 3.25, "refractive_index_at_589_nm_by_polarisation": {"perpendicular to the ab plane": 2.85, "along b": 3.43, "along a": 3.44}, "birefringence_at_long_wavelengths": 0.244, "birefringence_at_589_nm": 0.588, "abbe_number": null, "onset_of_direct_absorption_at_1_per_μm_eV": 2.26, "onset_above_band_gap_eV": 0.74, "onset_of_direct_absorption_at_10_per_μm_eV": 2.4, "direct_absorption_at_589_nm_per_μm": 0, "efficiency_of_an_ideal_solar_cell_0.5_μm_thick_by_direct_absorption_percent": 10.4}, "structure": {"cell": {"a": 7.447, "b": 12.905, "c": 7.817, "beta": 108.59}, "sites": [["Na", "2a", 0, 0, 0], ["Na", "4g", 0, 0.3393, 0], ["Sm", "2d", 0, 0.5, 0.5], ["Sc", "4h", 0, 0.1677, 0.5], ["Te", "4i", 0.2265, 0, 0.7277], ["Te", "8j", 0.2488, 0.1746, 0.2711]], "relaxed_in": "r²SCAN+rVV10", "starting_structure": "a calculated one from the Alexandria database"}, "ground_state": {"method": "r²SCAN+rVV10", "program": "our DFT code", "energy_above_hull_meV_per_atom": 9, "magnetic_order_without_4f_moments": "none"}, "notes_on_the_results": {"notes": ["Every transition is moved up by 0.54 eV, which makes the least direct gap 2.25 eV, as in HSE06. The band gap in HSE06 is 1.51 eV, and without phonons nothing is absorbed between the two.", "The transition across r²SCAN+rVV10's least direct gap, at Γ, is allowed: its Kane energy 2|p|²/m is 1.89 eV, as a mean over polarisations. Several states lie at each end, and the Kane energy is summed over those at one end.", "Some polarisation reaches 1 per μm at 2.25 eV, and at 2.51 eV all of them do, a spread of 0.26 eV. The first polarisation lies at 4° from a and the last perpendicular to the ab plane, 86° apart.", "Up to 9 eV, the mean ε₂, smoothed by 0.1 eV, has peaks of 11 at 3.0 eV, 9.4 at 4.5 eV and 7.4 at 6.7 eV.", "The mean index rises by 0.5914 from 656 to 486 nm, for an Abbe number of 3.8, which doesn't count, since the crystal absorbs at or near those wavelengths.", "Sunlight (AM1.5G) offers 28.5 mA/cm² above the band gap of 1.51 eV, of which a film 500 nm thick on a mirror, with no reflection at its front, absorbs 9.6 by direct transitions. With only the radiative loss of a perfect absorber with that gap, a film's efficiency would be 10.4%. With so indirect a gap a real film also absorbs with a phonon's help, as silicon does, and could be far more efficient.", "Spin–orbit coupling, which is left out, narrows the least direct gap by an estimated 0.29 eV, and may move the onsets by as much. The absorption at 589 nm could then be much stronger.", "The remaining notes are on the crystal's structure and ground state.", "The ground state's band edges weren't searched for again with spin–orbit coupling, so its gap with that may be too wide."]}, "run_times": {"this_property": ["Our DFT code, HSE06 single point with band energies (12 atoms, 45 k-points, bands at 7 k-points): 2.7 min on 16 vCPUs (Intel Xeon).", "Our DFT code, r²SCAN+rVV10 single point with independent-particle optics (12 atoms, 60 k-points, 30-point k-mesh for the optics, 156 bands, k·p interpolation between the k-points): 3.9 min on 4 vCPUs (Intel Xeon).", "Our DFT code, r²SCAN+rVV10 single point with independent-particle optics (12 atoms, 60 k-points, 1 k-point for the optics, 38 empty bands): 70 s on 4 vCPUs (Intel Xeon).", "Together these used 63 vCPU-minutes."]}}